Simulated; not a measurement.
{"material": "amorphous SiO₂/largely crystalline HfO₂ with an oxide layer of 75% Ta and 25% Sr", "family": "dipole layers between amorphous silica and largely crystalline hafnia", "design": {"dopant": "Ta", "codopant": "Sr", "share": 25}, "added_cations_1e14_per_cm2": {"Sr": 1.81, "Ta": 5.44}, "method": "Learned potentials made this structure. NEP89 quenched the two films, and PET-MAD relaxed them, and then, with every mass set to 25 u, melted the middle of the stack at 5000 K, held it at 3200 K for 4.5 ps, cooled it to 1400 K in 9 ps and then to 100 K, and relaxed it. r²SCAN at 500 eV (PAW, Γ point, dipole correction) then relaxed it for up to 12 steps, towards 0.12 eV/Å. Atoms tagged 0 stayed where the potentials put them, and those tagged 2 moved as one body. The undoped stacks' and crystalline oxides' values were calculated beforehand in the DFT code, with the same PAW files. A threshold shift is the vacuum step of a blank, which is the same stack with a layer of HfO₂, less this stack's.", "check_against_measurements": "This method missed its check: for six elements, differences between mean shifts were 0.32 V off, where 0.25 was allowed and predicting no change gives 0.44. That supports a large change's direction, and not its size. The other quantities are unchecked. Measured with Sr alone, in other stacks: the most negative of five caps of unknown dose (Kirsch et al., Applied Physics Letters, 2008), whose shifts were 0.25 to 0.6 V in size (Sivasubramani et al., VLSI Symposium 2007).", "limits": "There is no silicon channel, gate metal or fixed charge, and the layer was put at the interface by hand. The potentials have no explicit long-range electrostatics. PET-MAD's energies favour large dipoles more than r²SCAN's do, so it probably exaggerates differences between layers. The slab's free faces can set its gap. The melt's height is fixed by an assumed volume for each oxide, which the added thickness mostly repeats.", "note": "This is one small glass. Its step scatters from glass to glass by 0.6 to 1.2 V, depending on the layer, so only the mean of many is a prediction. A state's shares are as the DFT code divides it among the atoms, and another division would give other shares.", "zero_of_the_shifts": "The blank only adds HfO₂ to HfO₂, which should shift nothing, yet its vacuum step lies 0.26 ± 0.05 V from that of the stack with no layer, for an unknown cause. So the zero of these shifts is unsure by about that much, and those from the blank were mostly more negative than the measured ones.", "threshold_shift_of_all_cells_V": {"mean": -0.465, "standard_error": 0.065, "cells": 127, "mean_from_the_stack_with_no_layer": -0.205}, "r2SCAN": {"vacuum_step_hafnia_less_silica_eV": -1.183, "slab_gap_eV": 4.168, "highest_filled_state_shares": {"Si": 0.0, "O": 0.96, "Hf": 0.04, "Ta": 0.0, "Sr": 0.0}, "lowest_empty_state_shares": {"Si": 0.0, "O": 0.37, "Hf": 0.07, "Ta": 0.56, "Sr": 0.0}, "threshold_shift_V": -0.21, "largest_force_left_eV_per_angstrom": 0.048, "dopants": {"Sr": {"effective_coordination_number": 5.38, "oxygen_bond_angstrom": 2.587, "share_of_its_oxygens_on_Si": 0.11, "share_of_its_oxygens_on_Hf": 0.56}, "Ta": {"effective_coordination_number": 4.71, "oxygen_bond_angstrom": 1.916, "share_of_its_oxygens_on_Si": 0.12, "share_of_its_oxygens_on_Hf": 0.54}}, "Si_O_Si_bridges": 46, "oxygens_on_one_Si": 4, "O_O_bonds": 0}, "structure_from_the_learned_potentials": {"cell_angstrom": [10.5, 10.5, 30.0], "elements": "Si O O O O O O O O O Si Si O Si O O O O O Si O O Si Si Si O O Si O O O O O Si Si Si Si O O O Si O Si O O Si O Si O O O O O O O Si Si O O Si O Si Si O O Si O O O O O Si Hf Hf O Hf Hf O O O Hf O Hf O O O O O O O O O O O Hf Hf O O O O O O O O O O O Hf O O O Hf O Hf Hf O Hf O O Hf O Hf Hf O O Hf O O Hf O O Hf Hf O Hf O O O Hf O Hf O O Hf Ta O Sr O O O O Ta Ta O O O O O O O O Ta Ta O Ta Sr O O O", "tags": "0100100000001111101000011001101000111101010101101010101100100110000111101112121222122222222111221122211212211212121112121222111221112121111212211111111111111111111111111", "positions_angstrom": [[1.001, 0.464, 6.447], [0.576, 9.451, 10.371], [0.733, 9.462, 5.82], [10.414, 1.648, 6.106], [2.474, 9.913, 12.181], [9.079, 9.995, 8.784], [3.467, 5.588, 7.659], [7.79, 6.24, 5.459], [2.524, 7.428, 5.834], [0.857, 7.606, 7.772], [3.625, 1.691, 6.911], [9.263, 5.832, 6.042], [9.467, 2.753, 12.306], [4.004, 10.3, 11.958], [6.446, 3.018, 12.25], [2.971, 3.45, 16.586], [8.271, 7.087, 10.55], [1.061, 4.887, 8.008], [0.242, 0.456, 12.536], [0.24, 6.236, 8.402], [2.949, 3.075, 7.397], [9.174, 3.035, 8.139], [0.988, 7.881, 6.169], [9.196, 5.828, 10.748], [2.452, 4.176, 11.478], [4.939, 6.402, 5.511], [7.831, 2.153, 6.081], [0.244, 1.888, 11.666], [0.079, 6.195, 9.982], [4.55, 7.909, 7.591], [4.994, 2.168, 10.164], [6.599, 3.22, 8.139], [0.977, 0.293, 8.053], [2.572, 4.368, 8.272], [7.849, 2.222, 11.944], [0.016, 0.042, 9.314], [0.619, 6.383, 12.886], [7.25, 9.28, 10.687], [10.41, 6.859, 5.449], [6.661, 7.454, 12.564], [3.802, 6.824, 6.626], [7.85, 2.204, 10.308], [9.294, 2.764, 6.515], [8.328, 4.638, 10.054], [5.089, 1.95, 6.243], [6.88, 7.726, 11.009], [2.686, 4.238, 9.869], [7.906, 3.385, 9.116], [1.513, 2.864, 11.803], [3.947, 0.714, 8.144], [4.361, 1.289, 12.507], [9.305, 6.053, 7.666], [0.005, 1.456, 10.135], [6.349, 5.993, 7.621], [1.838, 5.529, 12.132], [4.945, 2.604, 11.746], [7.565, 9.588, 9.115], [6.233, 4.165, 5.684], [0.666, 8.034, 12.547], [6.339, 5.727, 6.014], [6.504, 0.295, 8.889], [5.011, 0.727, 9.368], [0.952, 9.51, 11.946], [2.498, 0.951, 5.999], [7.126, 8.416, 8.096], [6.422, 2.822, 6.552], [9.533, 4.225, 5.789], [9.698, 5.722, 12.286], [5.734, 7.215, 9.95], [3.944, 3.843, 12.043], [4.396, 10.155, 10.402], [5.906, 7.376, 8.326], [1.872, 2.884, 20.456], [8.765, 2.878, 20.427], [8.78, 1.513, 18.925], [8.794, 7.0, 24.122], [5.489, 8.183, 20.475], [1.79, 8.254, 22.538], [1.721, 9.709, 18.906], [1.793, 0.28, 22.732], [3.543, 9.666, 23.022], [5.292, 8.254, 22.54], [7.092, 5.481, 19.172], [0.046, 5.85, 24.546], [3.542, 3.043, 24.493], [8.793, 5.528, 22.736], [0.043, 8.29, 24.494], [5.291, 3.004, 22.536], [7.039, 3.042, 24.492], [7.042, 8.292, 24.497], [3.544, 0.603, 24.546], [9.324, 0.29, 15.658], [6.921, 8.199, 17.115], [8.855, 9.484, 18.696], [3.543, 4.415, 23.021], [0.043, 9.665, 23.024], [7.005, 4.195, 20.861], [3.785, 8.556, 17.397], [0.043, 3.042, 24.491], [7.042, 0.603, 24.551], [1.793, 3.005, 22.536], [7.165, 9.453, 20.843], [0.024, 4.21, 20.893], [3.544, 5.852, 24.549], [5.412, 9.608, 19.08], [8.792, 8.254, 22.54], [5.295, 0.279, 22.732], [10.464, 0.354, 19.109], [3.529, 8.911, 20.751], [5.292, 5.529, 22.733], [6.512, 5.527, 17.059], [7.042, 9.665, 23.026], [3.376, 1.529, 19.993], [1.794, 7.0, 24.12], [5.182, 2.789, 20.333], [7.181, 0.296, 17.074], [7.109, 0.339, 19.165], [8.792, 0.278, 22.737], [7.933, 8.634, 14.694], [5.293, 1.75, 24.12], [10.472, 6.911, 20.749], [8.793, 1.75, 24.121], [5.292, 7.0, 24.122], [7.041, 5.853, 24.546], [3.554, 3.989, 20.948], [3.628, 10.432, 18.611], [3.795, 0.59, 16.746], [0.043, 0.603, 24.547], [1.794, 1.752, 24.12], [1.592, 6.821, 18.871], [10.484, 9.458, 20.799], [1.609, 8.177, 20.327], [7.041, 4.416, 23.021], [0.186, 1.674, 20.576], [0.044, 4.416, 23.021], [3.932, 5.95, 16.602], [6.926, 1.703, 20.644], [8.738, 4.212, 18.949], [8.831, 8.033, 20.346], [1.796, 5.53, 22.73], [0.047, 5.463, 19.184], [3.539, 8.293, 24.492], [8.792, 3.004, 22.538], [4.862, 4.237, 16.964], [6.133, 8.68, 14.002], [5.62, 2.805, 15.788], [8.885, 5.616, 15.616], [5.38, 4.114, 18.868], [5.267, 7.549, 15.101], [0.481, 2.559, 15.164], [5.477, 1.533, 18.449], [8.474, 9.162, 16.46], [5.568, 1.04, 16.334], [9.867, 8.017, 16.546], [4.814, 9.199, 12.749], [8.348, 3.063, 15.175], [8.819, 6.657, 18.803], [5.815, 10.422, 14.845], [0.582, 6.205, 14.451], [0.928, 1.566, 17.797], [1.495, 3.914, 18.832], [5.162, 7.352, 17.123], [9.321, 1.757, 14.506], [0.224, 4.895, 17.004], [1.185, 3.209, 16.874], [1.715, 7.148, 16.431], [7.125, 6.911, 20.678], [5.267, 6.812, 19.017], [7.978, 1.067, 13.071]]}, "structure_after_r2SCAN": {"cell_angstrom": [10.5, 10.5, 30.0], "elements": "Si O O O O O O O O O Si Si O Si O O O O O Si O O Si Si Si O O Si O O O O O Si Si Si Si O O O Si O Si O O Si O Si O O O O O O O Si Si O O Si O Si Si O O Si O O O O O Si Hf Hf O Hf Hf O O O Hf O Hf O O O O O O O O O O O Hf Hf O O O O O O O O O O O Hf O O O Hf O Hf Hf O Hf O O Hf O Hf Hf O O Hf O O Hf O O Hf Hf O Hf O O O Hf O Hf O O Hf Ta O Sr O O O O Ta Ta O O O O O O O O Ta Ta O Ta Sr O O O", "tags": "0100100000001111101000011001101000111101010101101010101100100110000111101112121222122222222111221122211212211212121112121222111221112121111212211111111111111111111111111", "positions_angstrom": [[1.001, 0.464, 6.447], [0.596, 9.366, 10.348], [0.733, 9.462, 5.82], [10.414, 1.648, 6.106], [2.488, 9.762, 12.168], [9.079, 9.995, 8.784], [3.467, 5.588, 7.659], [7.79, 6.24, 5.459], [2.524, 7.428, 5.834], [0.857, 7.606, 7.772], [3.625, 1.691, 6.911], [9.263, 5.832, 6.042], [9.416, 2.58, 12.342], [4.041, 10.081, 11.936], [6.438, 2.842, 12.307], [2.796, 2.73, 16.554], [8.326, 7.111, 10.446], [1.061, 4.887, 8.008], [0.237, 0.304, 12.542], [0.24, 6.236, 8.402], [2.949, 3.075, 7.397], [9.174, 3.035, 8.139], [0.988, 7.881, 6.169], [9.192, 5.817, 10.704], [2.445, 4.044, 11.48], [4.939, 6.402, 5.511], [7.831, 2.153, 6.081], [0.219, 1.77, 11.71], [0.097, 6.172, 9.979], [4.55, 7.909, 7.591], [4.974, 2.072, 10.208], [6.599, 3.22, 8.139], [0.977, 0.293, 8.053], [2.572, 4.368, 8.272], [7.83, 2.071, 11.901], [0.031, -0.014, 9.319], [0.579, 6.234, 12.866], [7.215, 9.226, 10.675], [10.41, 6.859, 5.449], [6.654, 7.123, 12.418], [3.802, 6.824, 6.626], [7.841, 2.194, 10.28], [9.294, 2.764, 6.515], [8.294, 4.644, 10.038], [5.089, 1.95, 6.243], [6.897, 7.648, 10.94], [2.692, 4.163, 9.871], [7.906, 3.385, 9.116], [1.482, 2.751, 11.811], [3.947, 0.714, 8.144], [4.418, 1.057, 12.524], [9.305, 6.053, 7.666], [-0.015, 1.369, 10.171], [6.349, 5.993, 7.621], [1.818, 5.396, 12.124], [4.933, 2.427, 11.803], [7.565, 9.588, 9.115], [6.233, 4.165, 5.684], [0.654, 7.892, 12.535], [6.339, 5.727, 6.014], [6.504, 0.295, 8.889], [4.995, 0.664, 9.373], [0.965, 9.367, 11.932], [2.498, 0.951, 5.999], [7.126, 8.416, 8.096], [6.422, 2.822, 6.552], [9.533, 4.225, 5.789], [9.655, 5.63, 12.234], [5.724, 7.155, 9.92], [3.908, 3.653, 12.092], [4.387, 10.04, 10.358], [5.906, 7.376, 8.326], [1.681, 2.09, 20.394], [8.568, 2.11, 20.366], [8.594, 0.739, 18.915], [8.58, 6.173, 24.057], [5.271, 7.401, 20.394], [1.576, 7.427, 22.473], [1.508, 8.888, 18.814], [1.58, -0.548, 22.667], [3.329, 8.839, 22.956], [5.079, 7.427, 22.475], [6.887, 4.72, 19.078], [-0.168, 5.023, 24.48], [3.329, 2.216, 24.428], [8.579, 4.7, 22.671], [-0.171, 7.463, 24.429], [5.077, 2.176, 22.471], [6.825, 2.215, 24.427], [6.828, 7.465, 24.432], [3.33, -0.224, 24.481], [9.058, -0.297, 15.506], [6.754, 7.514, 16.983], [8.627, 8.732, 18.666], [3.329, 3.588, 22.956], [-0.171, 8.838, 22.959], [6.777, 3.406, 20.77], [3.648, 7.848, 17.303], [-0.17, 2.214, 24.426], [6.828, -0.224, 24.486], [1.58, 2.178, 22.471], [6.955, 8.639, 20.791], [-0.189, 3.409, 20.829], [3.33, 5.025, 24.484], [5.188, 8.894, 19.07], [8.578, 7.427, 22.475], [5.081, -0.549, 22.667], [10.271, -0.424, 19.044], [3.311, 8.108, 20.687], [5.078, 4.702, 22.668], [6.32, 4.841, 16.962], [6.829, 8.838, 22.961], [3.169, 0.755, 19.898], [1.581, 6.172, 24.055], [5.008, 2.047, 20.249], [7.034, -0.392, 17.09], [6.916, -0.432, 19.169], [8.578, -0.549, 22.672], [7.794, 7.938, 14.637], [5.08, 0.923, 24.055], [10.248, 6.11, 20.677], [8.579, 0.923, 24.056], [5.078, 6.173, 24.057], [6.827, 5.026, 24.481], [3.355, 3.2, 20.879], [3.394, 9.644, 18.546], [3.63, -0.09, 16.731], [-0.17, -0.225, 24.482], [1.58, 0.924, 24.054], [1.426, 6.015, 18.848], [10.275, 8.657, 20.73], [1.397, 7.38, 20.275], [6.828, 3.588, 22.956], [0.029, 0.863, 20.51], [-0.17, 3.588, 22.956], [3.76, 5.272, 16.44], [6.73, 0.92, 20.634], [8.532, 3.445, 18.886], [8.617, 7.245, 20.268], [1.582, 4.702, 22.665], [-0.162, 4.689, 19.121], [3.325, 7.466, 24.426], [8.578, 2.177, 22.473], [4.658, 3.565, 16.875], [6.0, 8.131, 13.941], [5.476, 2.125, 15.771], [8.773, 5.104, 15.531], [5.154, 3.408, 18.781], [5.074, 6.934, 14.933], [0.349, 1.92, 15.09], [5.343, 0.832, 18.429], [8.291, 8.568, 16.381], [5.41, 0.388, 16.379], [9.75, 7.523, 16.544], [4.82, 8.89, 12.635], [8.236, 2.545, 15.109], [8.621, 5.902, 18.698], [5.75, 9.815, 14.864], [0.492, 5.951, 14.411], [0.708, 0.809, 17.707], [1.263, 3.137, 18.778], [5.025, 6.642, 16.965], [9.168, 1.217, 14.418], [0.052, 4.194, 16.927], [1.007, 2.493, 16.835], [1.574, 6.576, 16.469], [6.913, 6.113, 20.59], [5.094, 6.111, 18.876], [7.942, 0.756, 12.845]]}, "run_times": ["melt and quench of 2 cells with the learned potential PET-MAD, 64 runs (169 atoms): 2,132 to 3,980 s each on 4 vCPUs (AMD EPYC, Intel Xeon).", "r²SCAN relaxation, 128 runs (169 atoms): 130 to 752 s each on 16 vCPUs (AMD EPYC, Intel Xeon).", "HSE06 single point, 4 runs (169 atoms): 419 to 652 s each on 16 vCPUs (AMD EPYC)."]}